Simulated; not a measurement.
{"formula": "Sr2Sc2Ge2O", "space_group": "I4/mmm", "property": "orbital make-up of the electronic states", "method": {"name": "r²SCAN, with Löwdin's projections of the states", "program": "our DFT code", "known_error": "In our tests on 61 crystals, our DFT code and VASP agreed within 0.05 eV on a centre and 1 point on a share nine times in ten, but another choice of orbitals often changes a share by 10 to 60% of itself, and typically moves a centre by 0.1 eV, or by 0.3 for an early metal's d and 0.7 for a metal's p."}, "notes": ["Our DFT code projects the states on free atoms' orbitals, made orthogonal by Löwdin's method, and our own script averages over energy, so counts and shares are approximate.", "A shell's centre is the mean energy of the middle 80% of its filled states, over all its element's atoms, and its marks are the means around their 10% and 90% points. Its count includes its share of the bonds, so a formally empty shell has one too.", "What a shell has below the lowest energy that is counted, as in the 2s bands of N, O and F, is left out, so its count can be short.", "Energies are from the Fermi level, and states are counted down to −12 eV, or −17 for Ge 4s. A shell may have gaps between its marks, so its centre is a mean and needn't be a level. Weight in a distant band can pull a mark far out, and the centre too.", "Densities of states are of both spins, and are converged to about 5%, except beside narrow peaks and in dips. Those at the Fermi level are averaged over about 0.1 eV, so beside a steep edge they take in its tail.", "The rest of the states lies in shells that aren't named, such as most elements' outer s, or in no orbital, as between the atoms. Most metals' empty p shells aren't projected on, so their neighbours' counts and shares take in part of that weight.", "The empty d shell of Sr is projected on for the shares, and not for the counts.", "The d shells of Sr and Sc are wide enough to take in part of the neighbours' states, so their weight in the filled states and at the Fermi level can be too high."], "caution": "The crystal's structure or ground state is in some doubt; see the notes after the results.", "values": {"filled_shells": {"Sc 3d": {"electrons_per_atom": 1.6, "centre_eV": -2.89, "lower_mark_eV": -7.0, "upper_mark_eV": -1.0}, "Ge 4s": {"electrons_per_atom": 1.6, "centre_eV": -8.19, "lower_mark_eV": -8.7, "upper_mark_eV": -6.4}, "Ge 4p": {"electrons_per_atom": 3.9, "centre_eV": -1.81, "lower_mark_eV": -2.9, "upper_mark_eV": -0.8}, "O 2p": {"electrons_per_atom": 5.0, "centre_eV": -5.88, "lower_mark_eV": -6.6, "upper_mark_eV": -5.2}}, "states_at_the_fermi_level_per_eV_per_atom": 0.045, "mean_states_per_eV_per_atom_in_ranges_from_the_fermi_level": {"−1.5 to 0 eV": 0.38, "−0.3 to 0 eV": 0.039, "0 to 0.3 eV": 0.15, "0 to 1.5 eV": 0.68}, "shares_at_the_fermi_level_percent": {"Sc 3d": 45, "Ge 4p": 40, "Sr 4d": 6, "O 2p": 3, "Ge 4s": 1, "the rest": 5}, "states_at_the_fermi_level_per_eV_per_atom_of_its_element": {"Sr 4d": 0.01, "Sc 3d": 0.07, "Ge 4s": 0.002, "Ge 4p": 0.064, "O 2p": 0.008}}, "structure": {"cell": {"a": 4.396, "c": 16.364}, "sites": [["Sr", "4e", 0, 0, 0.1702], ["Sc", "4c", 0, 0.5, 0], ["Ge", "4e", 0, 0, 0.3827], ["O", "2a", 0, 0, 0]], "relaxed_in": "r²SCAN", "starting_structure": "a calculated one from the Alexandria database"}, "ground_state": {"method": "r²SCAN", "program": "our DFT code", "energy_above_hull_meV_per_atom": 0, "magnetic_order": "none"}, "notes_on_the_results": {"notes": ["Within 1.5 eV of the Fermi level the density of states, per eV and atom and averaged over about 0.1 eV, is highest (1.31) at +1.05 eV. Within 1.5 eV of the Fermi level it is lowest (0.028) at −0.10 eV.", "The remaining notes are on the crystal's structure and ground state.", "The ground state's bands, in r²SCAN, touch or overlap only slightly, and that functional can close a real gap."]}, "run_times": {"this_property": ["Our DFT code, r²SCAN single point with density of states, 2 runs (7 atoms, 9×9×9 k-mesh, 16×16×16 k-mesh for the density of states): 19 to 26 s each on 16 vCPUs (AMD EPYC).", "Of these, the runs added for the analysis of the shells (methods run: r²SCAN) used 5.1 vCPU-minutes.", "Of these, the runs added for the analysis of the Fermi level (methods run: r²SCAN) used 6.9 vCPU-minutes.", "A calculation may also rest on runs that weren't added for it."]}}